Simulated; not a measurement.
{"formula": "HfVP", "space_group": "Pnma", "property": "orbital make-up of the electronic states", "method": {"name": "r²SCAN, with Löwdin's projections of the states", "program": "our DFT code", "known_error": "In our tests on 61 crystals, our DFT code and VASP agreed within 0.05 eV on a centre and 1 point on a share nine times in ten, but another choice of orbitals often changes a share by 10 to 60% of itself, and typically moves a centre by 0.1 eV, or by 0.3 for an early metal's d and 0.7 for a metal's p."}, "notes": ["Our DFT code projects the states on free atoms' orbitals, made orthogonal by Löwdin's method, and our own script averages over energy, so counts and shares are approximate.", "A shell's centre is the mean energy of the middle 80% of its filled states, over all its element's atoms, and its marks are the means around their 10% and 90% points. Its count includes its share of the bonds, so a formally empty shell has one too.", "Energies are from the Fermi level, and states are counted down to −17 eV. A shell may have gaps between its marks, so its centre is a mean and needn't be a level. Weight in a distant band can pull a mark far out, and the centre too.", "Densities of states are of both spins, and are converged to about 5%, except beside narrow peaks and in dips. Those at the Fermi level are averaged over about 0.1 eV, so beside a steep edge they take in its tail.", "The rest of the states lies in shells that aren't named, such as most elements' outer s, or in no orbital, as between the atoms. Most metals' empty p shells aren't projected on, so their neighbours' counts and shares take in part of that weight.", "These states are calculated without spin–orbit coupling, which would split Hf 5d."], "values": {"filled_shells": {"Hf 5d": {"electrons_per_atom": 3.3, "centre_eV": -3.04, "lower_mark_eV": null, "upper_mark_eV": -0.9}, "V 3d": {"electrons_per_atom": 4.1, "centre_eV": -2.02, "lower_mark_eV": -5.2, "upper_mark_eV": -0.7}, "P 3p": {"electrons_per_atom": 3.7, "centre_eV": -5.01, "lower_mark_eV": -6.7, "upper_mark_eV": -3.2}}, "states_at_the_fermi_level_per_eV_per_atom": 0.42, "mean_states_per_eV_per_atom_in_ranges_from_the_fermi_level": {"−1.5 to 0 eV": 0.56, "−0.3 to 0 eV": 0.4, "0 to 0.3 eV": 0.45, "0 to 1.5 eV": 0.84}, "shares_at_the_fermi_level_percent": {"V 3d": 55, "Hf 5d": 33, "P 3p": 5, "the rest": 7}, "states_at_the_fermi_level_per_eV_per_atom_of_its_element": {"Hf 5d": 0.41, "V 3d": 0.69, "P 3p": 0.063}}, "structure": {"cell": {"a": 6.556, "b": 3.468, "c": 7.838}, "sites": [["Hf", "4c", 0.0411, 0.25, 0.1684], ["V", "4c", 0.13, 0.25, 0.5577], ["P", "4c", 0.2601, 0.25, 0.8619]], "relaxed_in": "r²SCAN", "starting_structure": "a calculated one from the Materials Project"}, "ground_state": {"method": "r²SCAN", "program": "our DFT code", "energy_above_hull_meV_per_atom": 0, "magnetic_order": "none"}, "notes_on_the_results": {"notes": ["Part of Hf 5d lies far down, among the s bands, which pull its lower mark down to −8.3 eV, so that isn't given as a value.", "Within 1.5 eV of the Fermi level the density of states, per eV and atom and averaged over about 0.1 eV, is highest (1.24) at +1.35 eV. Within 1.5 eV of the Fermi level it is lowest (0.27) at −0.50 eV."]}, "run_times": {"this_property": ["Our DFT code, r²SCAN single point with density of states (12 atoms, 300 k-points, 1,710-point k-mesh for the density of states): 31 s on 16 vCPUs (AMD EPYC)."]}}